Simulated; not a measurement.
{"material": "amorphous SiO₂/largely crystalline HfO₂ with an oxide layer of Na", "family": "dipole layers between amorphous silica and largely crystalline hafnia", "design": {"dopant": "Na", "codopant": null, "share": 50}, "added_cations_1e14_per_cm2": {"Na": 7.26}, "method": "Learned potentials made this structure. NEP89 quenched the two films, and PET-MAD relaxed them, and then, with every mass set to 25 u, melted the middle of the stack at 5000 K, held it at 3200 K for 4.5 ps, cooled it to 1400 K in 9 ps and then to 100 K, and relaxed it. r²SCAN at 500 eV (PAW, Γ point, dipole correction) then relaxed it for up to 12 steps, towards 0.12 eV/Å. Atoms tagged 0 stayed where the potentials put them, and those tagged 2 moved as one body. The undoped stacks' and crystalline oxides' values were calculated beforehand in the DFT code, with the same PAW files. A threshold shift is the vacuum step of a blank, which is the same stack with a layer of HfO₂, less this stack's.", "check_against_measurements": "This method missed its check: for six elements, differences between mean shifts were 0.32 V off, where 0.25 was allowed and predicting no change gives 0.44. That supports a large change's direction, and not its size. The other quantities are unchecked. No measured shift was compared for Na.", "limits": "There is no silicon channel, gate metal or fixed charge, and the layer was put at the interface by hand. The potentials have no explicit long-range electrostatics. PET-MAD's energies favour large dipoles more than r²SCAN's do, so it probably exaggerates differences between layers. The slab's free faces can set its gap. The melt's height is fixed by an assumed volume for each oxide, which the added thickness mostly repeats.", "note": "This is one small glass. Its step scatters from glass to glass by 0.6 to 1.2 V, depending on the layer, so only the mean of many is a prediction. A state's shares are as the DFT code divides it among the atoms, and another division would give other shares.", "zero_of_the_shifts": "The blank only adds HfO₂ to HfO₂, which should shift nothing, yet its vacuum step lies 0.26 ± 0.05 V from that of the stack with no layer, for an unknown cause. So the zero of these shifts is unsure by about that much, and those from the blank were mostly more negative than the measured ones.", "threshold_shift_of_all_cells_V": {"mean": -1.595, "standard_error": 0.097, "cells": 127, "mean_from_the_stack_with_no_layer": -1.33}, "r2SCAN": {"vacuum_step_hafnia_less_silica_eV": 0.388, "slab_gap_eV": 3.481, "highest_filled_state_shares": {"O": 0.93, "Si": 0.0, "Hf": 0.04, "Na": 0.03}, "lowest_empty_state_shares": {"O": 0.67, "Si": 0.25, "Hf": 0.01, "Na": 0.08}, "threshold_shift_V": -1.98, "largest_force_left_eV_per_angstrom": 0.035, "dopants": {"Na": {"effective_coordination_number": 4.56, "oxygen_bond_angstrom": 2.411, "share_of_its_oxygens_on_Si": 0.48, "share_of_its_oxygens_on_Hf": 0.52}}, "Si_O_Si_bridges": 46, "oxygens_on_one_Si": 4, "O_O_bonds": 0}, "structure_from_the_learned_potentials": {"cell_angstrom": [10.5, 10.5, 28.0], "elements": "O O O Si O O Si O O Si Si Si O O Si Si O Si O Si O Si Si Si O O Si O Si O O O Si Si O O Si O O Si O O Si O O O O O O O O O O Si O Si Si O O Si O O O O O O O O Si O O O O O O O Hf Hf Hf Hf Hf Hf O Hf O Hf O O O O Hf O Hf O O O Hf O O Hf O O O O O O Hf Hf O O O O Hf Hf O O O O O O O O O O Hf O O O O O Hf Hf Hf Hf O Hf O Hf O O O O O Hf Na Na O O Na O Na Na O Na Na Na", "tags": "100100001000001110111101111100100010100001000010111100110001100001110101211222212111111212221122221122111111212121212111212221212211222212121221111111111111", "positions_angstrom": [[0.68, 9.028, 13.055], [1.394, 6.51, 7.377], [8.62, 4.161, 5.12], [0.506, 5.463, 10.285], [8.257, 10.079, 8.659], [5.277, 7.773, 5.592], [3.845, 8.242, 6.16], [9.301, 0.424, 6.558], [5.035, 8.455, 10.013], [4.896, 7.31, 8.87], [1.675, 0.043, 8.745], [8.517, 4.153, 8.248], [9.757, 8.275, 7.291], [2.667, 0.768, 7.708], [8.259, 10.079, 10.275], [6.871, 2.417, 11.109], [5.635, 2.455, 12.17], [6.628, 7.547, 6.445], [4.316, 6.014, 9.666], [3.453, 0.857, 10.981], [0.504, 4.048, 9.65], [7.461, 7.929, 12.095], [4.367, 3.67, 6.162], [4.718, 8.578, 11.602], [9.718, 9.97, 10.987], [9.882, 5.485, 11.524], [8.359, 5.112, 11.157], [9.651, 0.708, 13.302], [2.022, 5.938, 5.995], [6.277, 7.185, 8.012], [7.548, 8.674, 10.662], [3.202, 4.806, 6.028], [3.911, 0.792, 6.698], [8.727, 9.536, 7.209], [6.401, 2.811, 9.593], [3.847, 7.892, 7.763], [9.808, 9.759, 12.719], [3.892, 2.138, 5.74], [4.679, 3.568, 7.752], [0.535, 7.675, 8.098], [0.061, 2.708, 6.289], [7.916, 3.586, 11.654], [7.195, 4.681, 5.79], [7.486, 8.92, 6.378], [1.434, 8.998, 8.342], [0.747, 5.16, 5.278], [8.572, 8.596, 13.056], [3.81, 9.864, 5.917], [0.165, 6.944, 9.514], [7.542, 0.937, 10.905], [5.957, 8.311, 12.623], [3.06, 1.957, 12.121], [7.202, 4.192, 7.328], [10.064, 4.243, 5.939], [7.484, 6.283, 11.916], [3.522, 5.882, 11.099], [5.148, 2.332, 8.68], [7.341, 6.294, 5.729], [0.371, 0.977, 8.544], [4.179, 3.113, 12.609], [2.126, 0.163, 10.303], [2.702, 7.331, 5.405], [9.688, 4.899, 7.391], [8.979, 2.593, 8.364], [5.714, 4.137, 5.312], [1.927, 5.889, 10.99], [4.051, 4.538, 11.812], [8.167, 5.035, 9.56], [9.943, 1.676, 7.413], [3.715, 7.318, 11.909], [5.21, 1.019, 7.694], [4.155, 1.746, 9.849], [10.016, 0.85, 22.88], [1.03, 6.7, 17.743], [2.007, 1.278, 15.518], [1.267, 3.244, 20.864], [3.02, 4.661, 21.346], [1.267, 1.998, 22.452], [8.273, 7.243, 22.455], [10.075, 5.471, 17.085], [6.519, 4.662, 21.345], [8.3, 3.032, 18.723], [3.054, 7.184, 19.046], [8.185, 8.66, 18.651], [4.436, 4.058, 17.12], [4.68, 7.444, 15.589], [6.509, 6.522, 15.578], [8.278, 8.492, 20.873], [4.753, 9.037, 16.936], [1.269, 5.771, 21.065], [10.02, 9.907, 21.358], [1.271, 8.493, 20.872], [1.208, 2.988, 18.757], [3.103, 6.302, 15.668], [10.023, 8.539, 22.835], [3.018, 8.541, 22.828], [8.268, 1.996, 22.45], [3.017, 3.294, 22.82], [4.823, 6.578, 17.504], [3.188, 10.202, 16.127], [10.018, 3.292, 22.826], [4.768, 0.523, 21.061], [9.909, 5.969, 15.272], [4.52, 1.295, 16.236], [8.225, 4.261, 17.1], [2.978, 4.396, 19.277], [6.8, 5.837, 17.591], [3.261, 2.755, 15.969], [4.77, 5.775, 21.057], [3.924, 3.342, 14.153], [6.516, 3.292, 22.816], [3.093, 9.674, 19.246], [3.017, 9.909, 21.354], [4.819, 8.283, 18.843], [3.023, 6.098, 22.874], [6.458, 4.477, 19.162], [8.271, 0.519, 21.066], [10.052, 4.41, 19.177], [3.602, 8.958, 14.664], [6.454, 9.705, 19.252], [3.018, 0.853, 22.876], [2.949, 2.045, 18.251], [1.266, 0.521, 21.067], [4.766, 3.249, 20.862], [6.518, 9.91, 21.354], [6.559, 2.034, 18.47], [6.52, 6.099, 22.873], [8.227, 9.546, 16.957], [8.274, 3.244, 20.864], [8.271, 5.772, 21.062], [1.459, 8.512, 18.733], [4.79, 2.955, 18.749], [4.767, 1.999, 22.446], [4.772, 7.245, 22.452], [10.019, 6.097, 22.878], [10.02, 4.658, 21.35], [6.616, 7.258, 18.976], [1.27, 7.244, 22.456], [8.652, 6.81, 17.695], [6.521, 8.541, 22.826], [10.088, 9.348, 19.19], [4.77, 8.497, 20.87], [6.516, 0.852, 22.874], [2.913, 5.702, 17.659], [8.507, 7.931, 15.411], [1.42, 0.734, 13.518], [1.578, 9.351, 16.924], [9.995, 1.97, 18.329], [6.386, 0.289, 17.091], [1.474, 4.089, 17.037], [10.263, 2.171, 10.712], [1.304, 7.473, 14.687], [4.163, 10.102, 11.738], [1.37, 8.282, 11.15], [8.017, 4.942, 14.546], [10.174, 0.238, 16.794]]}, "structure_after_r2SCAN": {"cell_angstrom": [10.5, 10.5, 28.0], "elements": "O O O Si O O Si O O Si Si Si O O Si Si O Si O Si O Si Si Si O O Si O Si O O O Si Si O O Si O O Si O O Si O O O O O O O O O O Si O Si Si O O Si O O O O O O O O Si O O O O O O O Hf Hf Hf Hf Hf Hf O Hf O Hf O O O O Hf O Hf O O O Hf O O Hf O O O O O O Hf Hf O O O O Hf Hf O O O O O O O O O O Hf O O O O O Hf Hf Hf Hf O Hf O Hf O O O O O Hf Na Na O O Na O Na Na O Na Na Na", "tags": "100100001000001110111101111100100010100001000010111100110001100001110101211222212111111212221122221122111111212121212111212221212211222212121221111111111111", "positions_angstrom": [[0.802, 9.189, 13.072], [1.394, 6.51, 7.377], [8.62, 4.161, 5.12], [0.558, 5.442, 10.261], [8.257, 10.079, 8.659], [5.277, 7.773, 5.592], [3.845, 8.242, 6.16], [9.301, 0.424, 6.558], [5.086, 8.416, 10.036], [4.896, 7.31, 8.87], [1.675, 0.043, 8.745], [8.517, 4.153, 8.248], [9.757, 8.275, 7.291], [2.667, 0.768, 7.708], [8.322, 10.054, 10.262], [6.938, 2.38, 11.062], [5.698, 2.408, 12.094], [6.628, 7.547, 6.445], [4.298, 6.008, 9.61], [3.491, 0.847, 10.983], [0.563, 4.035, 9.603], [7.584, 7.94, 12.088], [4.367, 3.67, 6.162], [4.786, 8.557, 11.639], [9.817, 9.922, 10.887], [9.95, 5.408, 11.508], [8.412, 5.09, 11.139], [9.774, 0.883, 13.026], [2.022, 5.938, 5.995], [6.277, 7.185, 8.012], [7.618, 8.648, 10.637], [3.202, 4.806, 6.028], [3.911, 0.792, 6.698], [8.727, 9.536, 7.209], [6.447, 2.764, 9.546], [3.847, 7.892, 7.763], [9.94, 9.87, 12.615], [3.892, 2.138, 5.74], [4.679, 3.568, 7.752], [0.535, 7.675, 8.098], [0.061, 2.708, 6.289], [7.982, 3.556, 11.579], [7.195, 4.681, 5.79], [7.486, 8.92, 6.378], [1.434, 8.998, 8.342], [0.747, 5.16, 5.278], [8.701, 8.699, 12.98], [3.81, 9.864, 5.917], [0.18, 6.928, 9.509], [7.614, 0.904, 10.892], [6.066, 8.263, 12.62], [3.128, 1.949, 12.134], [7.202, 4.192, 7.328], [10.064, 4.243, 5.939], [7.615, 6.297, 11.911], [3.558, 5.865, 11.064], [5.148, 2.332, 8.68], [7.341, 6.294, 5.729], [0.371, 0.977, 8.544], [4.275, 3.116, 12.529], [2.168, 0.156, 10.29], [2.702, 7.331, 5.405], [9.688, 4.899, 7.391], [8.979, 2.593, 8.364], [5.714, 4.137, 5.312], [1.961, 5.897, 10.975], [4.105, 4.48, 11.648], [8.189, 5.06, 9.543], [9.943, 1.676, 7.413], [3.785, 7.28, 11.904], [5.21, 1.019, 7.694], [4.155, 1.766, 9.843], [10.764, 1.07, 22.695], [1.781, 6.872, 17.598], [2.54, 1.405, 15.486], [2.015, 3.463, 20.679], [3.768, 4.88, 21.161], [2.015, 2.218, 22.267], [9.021, 7.462, 22.27], [10.824, 5.666, 16.942], [7.267, 4.881, 21.16], [9.0, 3.254, 18.55], [3.826, 7.383, 18.863], [8.924, 8.877, 18.466], [5.118, 4.224, 16.922], [5.396, 7.617, 15.37], [7.251, 6.716, 15.368], [9.026, 8.712, 20.688], [5.454, 9.227, 16.692], [2.017, 5.991, 20.88], [10.768, 10.126, 21.173], [2.019, 8.712, 20.687], [1.908, 3.193, 18.625], [3.825, 6.492, 15.49], [10.771, 8.759, 22.65], [3.766, 8.761, 22.643], [9.016, 2.215, 22.265], [3.765, 3.513, 22.636], [5.575, 6.78, 17.296], [3.858, 10.343, 15.9], [10.766, 3.511, 22.641], [5.516, 0.742, 20.876], [10.69, 6.152, 15.118], [5.132, 1.46, 16.0], [8.967, 4.477, 16.913], [3.729, 4.608, 19.098], [7.541, 6.063, 17.406], [3.802, 2.892, 15.922], [5.518, 5.995, 20.872], [4.148, 3.5, 14.039], [7.264, 3.512, 22.631], [3.833, 9.879, 19.034], [3.765, 10.129, 21.169], [5.563, 8.52, 18.642], [3.771, 6.318, 22.689], [7.204, 4.693, 18.966], [9.019, 0.739, 20.881], [10.792, 4.63, 18.993], [4.206, 9.094, 14.432], [7.188, 9.928, 19.047], [3.766, 1.072, 22.692], [3.657, 2.256, 18.114], [2.014, 0.74, 20.882], [5.514, 3.468, 20.677], [7.266, 10.13, 21.169], [7.281, 2.259, 18.243], [7.268, 6.318, 22.688], [8.954, 9.747, 16.763], [9.022, 3.463, 20.679], [9.019, 5.992, 20.877], [2.212, 8.68, 18.569], [5.514, 3.176, 18.575], [5.515, 2.218, 22.261], [5.52, 7.465, 22.267], [10.767, 6.316, 22.693], [10.768, 4.878, 21.165], [7.354, 7.48, 18.783], [2.018, 7.463, 22.271], [9.4, 7.028, 17.509], [7.269, 8.76, 22.641], [10.838, 9.564, 18.987], [5.518, 8.717, 20.685], [7.264, 1.072, 22.689], [3.675, 5.899, 17.483], [9.27, 8.088, 15.253], [1.432, 0.979, 13.683], [2.29, 9.44, 16.723], [10.698, 2.188, 18.199], [7.091, 0.508, 16.826], [2.179, 4.263, 16.878], [10.321, 2.18, 10.863], [1.973, 7.707, 14.707], [4.247, 10.094, 11.69], [1.429, 8.234, 11.225], [8.79, 5.125, 14.502], [10.944, 0.376, 16.85]]}, "run_times": ["melt and quench of 2 cells with the learned potential PET-MAD, 64 runs (156 atoms): 2,113 to 5,849 s each on 4 vCPUs (AMD EPYC, Intel Xeon).", "r²SCAN relaxation, 127 runs (156 atoms): 108 to 734 s each on 16 vCPUs (AMD EPYC, Intel Xeon).", "HSE06 single point, 4 runs (156 atoms): 373 to 751 s each on 16 vCPUs (AMD EPYC, Intel Xeon)."]}